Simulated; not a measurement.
{"formula": "Tl2Fe(SeO3)2", "space_group": "C2/m", "property": "magnetic ordering temperature, exchange couplings and magnons", "method": {"name": "r²SCAN+U+rVV10 (U = 2.5 eV on Fe) fit to collinear orders' energies, with a classical Monte Carlo", "program": "The DFT code and UppASD 6.0.2", "known_error": "On oxides and fluorides with a U it was mostly too low, and came within a quarter of the measured ordering temperature for 7 of 9 in our first test but only 1 of 11 in a second, where it gave 0.1 to 2 times the measured one, and it was far too high for a ferromagnetic iodide."}, "notes": ["These values belong to the calculated collinear order, which may well not be the real one, and another order would have others.", "The couplings are from the energies of collinear orders, with the relaxed crystal held. 10 runs were made, in cells of up to 22 atoms. The k-meshes have 24 to 30 points.", "They are fitted to E = −Σ J e·e over pairs of unit vectors, so a positive J favours parallel spins. There are 5 couplings, out to 9.1 Å, which take in those of longer bonds. The fit has no separate term for one bond within that reach, at 8.95 Å, so its coupling is either missing or taken in by others. They have as many terms as there are energies, so nothing tests the fit.", "The model leaves out anisotropy, which can hold a collinear order against a small gain.", "The Curie–Weiss temperature is much rougher than an ordering temperature, and can have the wrong sign where couplings compete.", "A coupling's neighbours are the number of such pairs that an atom of its first site has, on average.", "With the same couplings, quantum spins S would have mean-field and Curie–Weiss temperatures (S + 1)/S times as large as these classical ones.", "With a U the couplings and magnons may still be too strong. Classical spins order too low, which can hide that in the temperature.", "The values leave out spin–orbit coupling.", "The remaining notes are on the crystal's structure and ground state.", "In our tests on oxides, the gap in r²SCAN with a U missed measured ones by 0.5 eV on average, and was about as often too wide as too narrow.", "r²SCAN+U+rVV10 can choose the wrong magnetic order, or give one to a crystal that really has none."], "caution": "Some of these results are doubtful; see the notes after them.", "structure": {"cell": {"a": 8.949, "b": 5.798, "c": 7.035, "beta": 108.53}, "sites": [["Tl", "4i", 0.207, 0, 0.6383], ["Fe", "2a", 0, 0, 0], ["Se", "4i", 0.3996, 0, 0.2313], ["O", "4i", 0.2446, 0, 0.0195], ["O", "8j", 0.0165, 0.2712, 0.2146]], "relaxed_in": "r²SCAN+U+rVV10 (U = 2.5 eV on Fe)", "starting_structure": "a calculated one from the Alexandria database"}, "values": {"neel_temperature_K": 1.4, "mean_field_temperature_K": 7.7, "curie_weiss_temperature_K": -8.7, "model_keeps_the_order": false, "magnon_bandwidth_meV": null, "mean_spins_with_what_they_induce_μB": {"Fe": 4.0}, "chief_couplings": [{"pair": "Fe–Fe", "distance_Å": 5.33, "neighbours": 4, "spins": "half opposed", "J_meV": -0.06}, {"pair": "Fe–Fe", "distance_Å": 5.8, "neighbours": 2, "spins": "opposed", "J_meV": -0.97}, {"pair": "Fe–Fe", "distance_Å": 7.04, "neighbours": 2, "spins": "parallel", "J_meV": 0.0}, {"pair": "Fe–Fe", "distance_Å": 7.61, "neighbours": 4, "spins": "half opposed", "J_meV": 0.0}, {"pair": "Fe–Fe", "distance_Å": 9.12, "neighbours": 4, "spins": "opposed", "J_meV": -0.02}]}, "ground_state": {"method": "r²SCAN+U+rVV10", "program": "dft", "energy_above_hull_meV_per_atom": 72, "magnetic_order": "antiferromagnetic"}, "notes_on_the_results": {"notes": ["All of one atom's couplings add up to: Fe +1.99 meV. In such a sum each counts as positive where it favours this order. In the model, parallel spins lie 2.1 meV per spin above this order, with the structure held.", "Cooled in UppASD, the model ends in a spiral or canted state, under 0.01 meV per spin below this order. That gain is 0.2% of the cooled state's energy. In that state the Fe–Fe pairs at 5.33 Å that are parallel in this order have a mean cosine of 0.00, and the Fe–Fe pairs at 5.33 Å that are opposed in this order have a mean cosine of −0.06.", "In a classical Monte Carlo (UppASD) the cooled state orders at 1.4 K, against 7.7 K in mean field. That state isn't the collinear order that was calculated, but is nearly level with it and has no net moment either, so its temperatures are taken for the crystal's. In one direction its order has next to no stiffness, since its layers or chains are hardly coupled or since couplings cancel, and a lone layer or chain of such spins never quite orders. So the Monte Carlo's figure is only an estimate: the temperature at which the order spreads across the finite sample that was simulated, or across one of its layers. Whether and where the real crystal orders would depend on its anisotropy and on quantum fluctuations, which are left out."]}, "run_times": {"this_property": ["r²SCAN+U+rVV10 single point, 10 runs (22 atoms, spin-polarised): from 8 s (24 k-points) to 32 s (30 k-points) on 16 vCPUs, summing to 2.7 min.", "UppASD, classical Heisenberg Monte Carlo temperature scan with the model's ground state and spin waves (2 spins and 16 couplings per cell, supercells of some thousands of spins): 37 s on 16 vCPUs (AMD EPYC).", "Together these used 53 vCPU-minutes."]}}